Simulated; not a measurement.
{"material": "amorphous Ta₀.₆Ca₀.₄O₁.₉ on GaN", "family": "amorphous insulators on GaN and silicon carbide", "design": {"channel": "GaN", "host": "Ta", "guest": "Ca", "share": 0.4, "nitrogen": 0}, "what": "band alignment of amorphous Ta₀.₆Ca₀.₄O₁.₉ on GaN(0001)", "method": "The line-up is the mean of 10 stacks in r²SCAN, and the insulator's edges are the median of 6 vibrating cells in dielectric-dependent PBE0. All were quenched with the learned potential PET-MAD. The channel's edges are HSE06's, with spin–orbit coupling. The code is our DFT code, but for the channel's lattice and spin–orbit shift and the permittivity, which are VASP's. The interfaces are abrupt, with no interlayer. A stack has a gap if r²SCAN gives it over 0.3 eV at its one k-point. The others are averaged in, and the barriers are unsound if they are the majority. The optical permittivity is from r²SCAN in VASP.", "check_against_measurements": {"summary": "Barriers for holes were compared with 18 photoemission values from three groups, mostly of simple oxides on GaN. A change of insulator within one group's values was 0.63 eV off, against 1.03 eV for predicting no change, but among the metal oxides alone it was hardly better than predicting no change. Barriers for electrons failed the same check (1.6 eV off, no better than no change), and oxynitrides, the interface's own dipole and the other properties are unchecked.", "properties": {"barrier for holes": {"bar": "missed, with an error in a change of 0.63 eV, where 0.5 was allowed and predicting no change gives 1.03", "least_change_taken_as_resolved": "0.65 eV"}}, "failed": {"barrier for electrons": "an error in a change of 1.63 eV, against a bar of 0.50 and 1.60 for predicting no change"}}, "known_limit": "Against 12 measured cases on GaN and SiC, ten of this method's conduction edges were within about 0.8 eV, as often high as low. MgO's was about 3 eV too low, and that of an oxide of Al and Ti 1.5 eV too high. So a change in the barrier for electrons between insulators was no better than predicting none.", "caveats": ["By our own rule, a cell is partly crystallised if its cations' strongest Bragg peak is over half a perfect crystal's. Glassy ones have 0.15 to 0.4 of it, and some lie between.", "The hybrid's gaps of these glasses can miss those of real films by about 2 eV either way. Silica's is 9.9 eV against a measured 8.9 (Afanas'ev and Stesmans, 2000), and MgO's barriers on GaN are 2.3 eV for holes and 0.1 for electrons, against a measured 1.2 and 2.8 (Supardan and colleagues, 2019)."], "against_photoemission": "This very pair wasn't compared. In the check's Ta₂O₅ on GaN, the insulator's conduction edge over the channel's valence edge is 0.78 eV above one group's measured value, and the barrier for holes is 0.44 eV above one group's measured value. This design may miss by another amount.", "percent_of_stacks_with_a_gap": 100.0, "channel_gap_ev": 3.154, "values": {"electron_barrier_ev": 1.803, "hole_barrier_ev": 1.324, "insulator_gap_ev": 6.281, "density_g_cm3": 5.739, "optical_permittivity": 3.424}, "standard_errors_of_sampling": {"electron_barrier_ev": 0.152, "hole_barrier_ev": 0.122, "insulator_gap_ev": 0.203, "density_g_cm3": 0.156, "optical_permittivity": 0.098}, "partly_crystallised_but_counted_with_the_rest": {"stacks": "0 of 10", "cells_of_the_glass": "0 of 6"}, "definitions": "The barrier for holes is the channel's valence edge less the insulator's, and that for electrons is the insulator's conduction edge less the channel's. By our own rule, the glass's valence edge passes over one filled level for every 20 anions, which in oxides usually puts it 0.2 to 0.7 eV under the highest, and with nitrogen can put it further. Its conduction edge passes over up to as many empty levels that are spread over fewer than ten atoms.", "run_times": ["r²SCAN and HSE06 on the channel's crystal in our DFT code (4 atoms): 11 s on 16 vCPUs (Intel Xeon).", "melt, quench and vibrations of the glass with PET-MAD, 6 runs (107 atoms): 1,321 to 2,047 s each on 4 vCPUs (AMD EPYC).", "r²SCAN relaxation of the glass in our DFT code, 6 runs (107 atoms): 217 to 996 s each on 16 vCPUs (AMD EPYC, Intel Xeon).", "levels of the glass in our DFT code, once with HSE06 and twice with dielectric-dependent PBE0, 6 runs (107 atoms): 280 to 1,540 s each on 16 vCPUs (AMD EPYC, Intel Xeon).", "melt and quench of the insulator on the channel with PET-MAD, 10 runs (284 atoms): 825 to 2,512 s each on 16 vCPUs (AMD EPYC, Intel Xeon).", "r²SCAN relaxation of the stack in our DFT code, 10 runs (374 atoms): 382 to 1,075 s each on 16 vCPUs (AMD EPYC, Intel Xeon)."]}